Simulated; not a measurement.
{"formula": "Ni5Rh4Ir", "space_group": "C2/m", "property": "electric field gradients and quadrupole couplings", "method": {"name": "r²SCAN", "program": "our DFT code", "known_error": "These runs use our DFT code's usual PAW data, as the ground state did."}, "notes": ["The gradients are for atoms at rest. Vzz is the tensor's principal value of largest size. A coupling is the size of eQVzz/h, for the isotope's tabulated quadrupole moment Q (Stone, IAEA, INDC(NDS)-0833, 2021). A site's number counts its element's sites in the structure's order.", "Spin–orbit coupling is left out, which can move the gradients at and beside Ir. In our tests it moved some heavy elements' by next to nothing, and Bi's in Bi₂Se₃ by over half.", "The gradients are those of the magnetic state, whose order, uneven filling of the orbitals or slight distortion can give a site a gradient or an asymmetry that the structure's symmetry forbids. Where it makes a site's atoms differ, the largest is given. An NQR line leaves out the hyperfine field of that order, which would split it.", "The remaining notes are on the crystal's structure and ground state.", "r²SCAN can give a metal moments that are too large, or that the real one lacks, and can choose the wrong order."], "caution": "Some of these results are doubtful; see the notes after them.", "values": {"sites": {"Ni1": {"Vzz_1e21_V_per_m2": -1.78, "asymmetry": 0.27, "isotope": "61Ni", "quadrupole_coupling_size_MHz": 6.97, "highest_NQR_line_MHz": 3.52}, "Ni2": {"Vzz_1e21_V_per_m2": -1.63, "asymmetry": 0.69, "isotope": "61Ni", "quadrupole_coupling_size_MHz": 6.39, "highest_NQR_line_MHz": 3.44}, "Ni3": {"Vzz_1e21_V_per_m2": -1.49, "asymmetry": 0.45, "isotope": "61Ni", "quadrupole_coupling_size_MHz": 5.84, "highest_NQR_line_MHz": 3.02}, "Rh1": {"Vzz_1e21_V_per_m2": 0.73, "asymmetry": 0.69}, "Rh2": {"Vzz_1e21_V_per_m2": -0.24, "asymmetry": 0.33}, "Ir": {"Vzz_1e21_V_per_m2": -3.05, "asymmetry": 0.8, "Vzz_axis": "at 23° to its shortest bond (to Ni)", "isotope": "191Ir", "quadrupole_coupling_size_MHz": 60.2, "highest_NQR_line_MHz": 33.1}}}, "structure": {"cell": {"a": 13.331, "b": 3.678, "c": 5.169, "beta": 101.54}, "sites": [["Ni", "2a", 0, 0, 0], ["Ni", "4i", 0.2018, 0, 0.1017], ["Ni", "4i", 0.4009, 0, 0.7033], ["Rh", "4i", 0.2005, 0, 0.6003], ["Rh", "4i", 0.4001, 0, 0.1878], ["Ir", "2c", 0, 0, 0.5]], "relaxed_in": "r²SCAN", "starting_structure": "a calculated one from the Alexandria database"}, "ground_state": {"method": "r²SCAN", "program": "our DFT code", "energy_above_hull_meV_per_atom": 39, "magnetic_order": "ferromagnetic"}, "notes_on_the_results": {"notes": ["By Löwdin's projections in our DFT code, Ir's d orbitals hold 7.93 electrons, and dxy + dx²−y² − (dxz + dyz)/2 − dz² is 0.00, with z along the axis of Vzz. These counts move charge from anions to cations, so they compare only between sites with like neighbours, and to about 0.03 electron. A positive imbalance makes Vzz more positive, but uneven p orbitals, which aren't counted, often outweigh it.", "The gradient at Ir is less sure than the known error says.", "The gradient at Ni1, Ni2 and Ni3 is less sure than the known error says. In our repeats of gradients over 0.3 × 10²¹ V/m² that passed our other checks, our DFT code's and VASP's sizes differed by over a quarter at 17 of 48 sites of Ni, against 4% of the sites of most other elements.", "At Ni1, Ni2, Ni3, Rh1 and Rh2, a coarser mesh of k-points may change the gradient by up to a quarter, or by 0.04 × 10²¹ V/m² where it is small.", "Where the asymmetry is near 1, Vzz's sign and axis say little."]}, "run_times": {"this_property": ["Our DFT code, r²SCAN single point with electric field gradients (10 atoms, 3,600 k-points, spin-polarised): 9.5 min on 16 vCPUs (Intel Xeon).", "Our DFT code, r²SCAN single point with electric field gradients on a coarser k-mesh as a check (10 atoms, 1,600 k-points, spin-polarised): 3.0 min on 16 vCPUs (Intel Xeon).", "Our DFT code, r²SCAN single point (10 atoms, 756 k-points, spin-polarised): 67 s on 16 vCPUs (AMD EPYC).", "Together these used 3.6 vCPU-hours."]}}